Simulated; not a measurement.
{"formula": "C4H2N2NiO5S", "space_group": "P2_1", "property": "relaxed structure and formation energy", "method": {"name": "r²SCAN+rVV10", "program": "dft", "known_error": "On molecular and organic crystals with hydrogen in our tests, none with a Hubbard U, it put 14 formation energies 0.1 eV per atom below their measured enthalpies, and made volumes 5% too small, on average. Its competing phases and elements may have used any of our builds. Put on one zero, their energies agreed within 0.13 meV per atom in nine of ten, but about one magnetic run in fifty ended in another state."}, "notes": ["The hull is built from a list of measured and predicted phases of these elements, in the same method. Most of those were relaxed by a learned potential and then loosely by DFT, which in a few left the potential's cell as it was.", "In our tests the cohesive energies of 22 transition metals missed by 0.4 eV per atom on average, and a compound carries its elements' errors in proportion.", "An organic compound can lie far above the hull and still keep, since its bonds change only over high barriers.", "The groups are judged by their atoms' distances, and leave out bonds to metals.", "A label such as Ni1 counts that element's sites, in the structure's order.", "Our list of phases has no other structure of this formula, so none was compared.", "Without a U, the gap in r²SCAN+rVV10 of a compound with moments on an open d shell can be several times too narrow.", "r²SCAN+rVV10 can choose the wrong magnetic order, or give one to a crystal that really has none."], "structure": {"cell": {"a": 7.037, "b": 7.018, "c": 12.971, "beta": 91.44}, "sites": [["Ni", "2a", 0.2054, 0, 0.3191], ["Ni", "2a", 0.2795, 0.996, 0.8201], ["C", "2a", 0.0917, 0.6901, 0.192], ["C", "2a", 0.1904, 0.824, 0.121], ["C", "2a", 0.2026, 0.6588, 0.9352], ["C", "2a", 0.228, 0.8133, 0.0146], ["C", "2a", 0.4029, 0.9243, 0.5103], ["C", "2a", 0.4195, 0.9302, 0.6191], ["C", "2a", 0.4235, 0.3703, 0.3064], ["C", "2a", 0.451, 0.407, 0.5717], ["O", "2a", -0.0052, 0.5601, 0.152], ["O", "2a", 0.0646, 0.5866, 0.6718], ["O", "2a", 0.1064, 0.7304, 0.2868], ["O", "2a", 0.1745, 0.4916, 0.9601], ["O", "2a", 0.2212, 0.717, 0.8425], ["O", "2a", 0.2806, 0.3913, 0.5481], ["O", "2a", 0.289, 0.2762, 0.3404], ["O", "2a", 0.3585, 0.2721, 0.8295], ["O", "2a", 0.4491, 0.4145, 0.2134], ["O", "2a", 0.4811, 0.9189, 0.3361], ["N", "2a", 0.2259, 0.9624, 0.4771], ["N", "2a", 0.2351, 0.993, 0.1613], ["N", "2a", 0.257, 0.9816, 0.6621], ["N", "2a", 0.3002, 0.9752, 0.9798], ["H", "2a", 0.1276, 0.6221, 0.7379], ["H", "2a", 0.1477, 0.4957, 0.6359], ["H", "2a", 0.2751, 0.3586, 0.8681], ["H", "2a", 0.4024, 0.3366, 0.767], ["S", "2a", 0.0916, 0.0106, 0.5734], ["S", "2a", 0.3179, 0.1317, 0.0719]], "relaxed_in": "r²SCAN+rVV10", "before_relaxation": {"source": "a measured one from the Crystallography Open Database", "space_group": "P2_1", "cell": {"a": 7.124, "b": 7.113, "c": 13.153, "beta": 90.85}, "sites": [["Ni", "2a", 0.2125, 0, 0.3194], ["Ni", "2a", 0.2698, 0.9968, 0.8198], ["C", "2a", 0.0988, 0.6924, 0.1931], ["C", "2a", 0.1953, 0.8264, 0.1209], ["C", "2a", 0.2019, 0.6639, 0.9368], ["C", "2a", 0.2251, 0.8178, 0.0147], ["C", "2a", 0.4009, 0.9302, 0.5121], ["C", "2a", 0.4136, 0.9312, 0.6192], ["C", "2a", 0.4343, 0.3689, 0.3069], ["C", "2a", 0.4502, 0.413, 0.57], ["O", "2a", 0.002, 0.5661, 0.1537], ["O", "2a", 0.0562, 0.5854, 0.6756], ["O", "2a", 0.1166, 0.7313, 0.2855], ["O", "2a", 0.1854, 0.4999, 0.9618], ["O", "2a", 0.2074, 0.7223, 0.8451], ["O", "2a", 0.2858, 0.4086, 0.5465], ["O", "2a", 0.3031, 0.2729, 0.3401], ["O", "2a", 0.3477, 0.2697, 0.8238], ["O", "2a", 0.4615, 0.4118, 0.2149], ["O", "2a", 0.4844, 0.9152, 0.3397], ["N", "2a", 0.2276, 0.9681, 0.478], ["N", "2a", 0.2399, 0.9924, 0.1607], ["N", "2a", 0.2518, 0.9786, 0.6609], ["N", "2a", 0.2924, 0.9787, 0.9796], ["H", "2a", 0.109, 0.6365, 0.7281], ["H", "2a", 0.124, 0.5065, 0.644], ["H", "2a", 0.261, 0.3225, 0.856], ["H", "2a", 0.376, 0.3125, 0.7661], ["S", "2a", 0.0915, 0.0117, 0.5731], ["S", "2a", 0.3154, 0.1315, 0.0714]]}}, "values": {"formation_energy_eV_per_atom": -0.698, "energy_above_hull_meV_per_atom": 178, "cohesive_energy_eV_per_atom": 5.19, "band_gap_eV": 2.35, "gap_is_direct": true, "least_direct_gap_eV": 2.35, "density_g_per_cm3": 2.58, "volume_Å3_per_atom": 10.67, "magnetic_order": "antiferromagnetic", "kind_of_order_is_decided_in_this_method": true, "net_moment_μB_per_formula_unit": 0.0, "covalent_groups_of_non_metals_per_formula_unit": {"C4N2O4S": 1, "H2O": 1}, "dimensions_of_bonding": 3, "is_polar": true, "nearest_neighbours_Å": {"O–H": 0.99, "C–O": 1.23, "C–N": 1.33, "N–S": 1.62, "Ni–O": 2.0}, "neighbours": {"Ni1 and Ni2": "4 O at 2.00 to 2.06 Å and 2 N at 2.05 to 2.08 Å [NiO₄N₂ octahedron, angles 78 to 101°]", "C1, C3, C7 and C8": "2 O at 1.23 to 1.28 Å (125 to 127° apart) and 1 C at 1.50 to 1.51 Å", "C2, C4, C5 and C6": "1 N at 1.33 to 1.34 Å and 2 C at 1.41 to 1.51 Å", "O1, O3, O5, O7, O9 and O10": "1 C at 1.24 to 1.28 Å and 1 Ni at 2.02 to 2.06 Å (C–O–Ni 115 to 132°)", "O2 and O8": "2 H at 0.99 Å (108 to 110° apart) and 1 Ni at 2.00 to 2.02 Å", "O4 and O6": "1 C at 1.23 Å", "N1, N2, N3 and N4": "1 C at 1.33 to 1.34 Å, 1 S at 1.62 to 1.63 Å (C–N–S 110 to 111°) and 1 Ni at 2.05 to 2.08 Å", "H1, H2, H3 and H4": "1 O at 0.99 Å, facing 1 O at 1.64 to 1.69 Å (O–H···O 163 to 170°)", "S1 and S2": "2 N at 1.62 to 1.63 Å (96° apart)"}, "lowest_mixture_of_other_formulas": [{"formula": "C3H3O3N3", "space_group": "C2/c", "share_of_atoms": 0.533, "formation_energy_eV_per_atom": -0.711, "structure_is_from": "the Materials Project"}, {"formula": "NiCO3", "space_group": "R-3c", "share_of_atoms": 0.167, "formation_energy_eV_per_atom": -1.456, "structure_is_from": "the Materials Project"}, {"formula": "CO2", "space_group": "Pa-3", "share_of_atoms": 0.15, "formation_energy_eV_per_atom": -1.384, "structure_is_from": "the Materials Project"}, {"formula": "NiS2", "space_group": "Pa-3", "share_of_atoms": 0.1, "formation_energy_eV_per_atom": -0.46, "structure_is_from": "the Materials Project"}, {"formula": "C", "share_of_atoms": 0.05}], "energy_above_that_mixture_meV_per_atom": 178}, "measured": ["Measured at an unlisted temperature: a = 7.124 Å, b = 7.113 Å, c = 13.153 Å and β = 90.85° (Li et al., Chemical communications (Cambridge, England), 2007; COD 7101939). The relaxed volume is 3.9% smaller. In the measured cell, the relaxed fractional coordinates put every atom but H within 0.12 Å of its measured place, and every H within 0.33 Å. A measured place of H is often rough, above all where it was found with X-rays, which hardly see H and put it too near the atom that it is bonded to."], "notes_on_the_results": {"notes": ["DFT reaches this structure both by itself and after a learned potential has taken the relaxation's first steps. No distortion of lower symmetry was looked for, except any that an order of spins or orbitals brings, so the crystal may be unstable against one.", "The formation energy is relative to ferromagnetic fcc Ni, graphite, O₂ molecules, N₂ molecules, H₂ molecules and orthorhombic S₈.", "The band gap is direct, at the zone-boundary point k = (0, 0, 0.5). The conduction bands are as low at Γ, to within 0.01 eV. Here k is in the reciprocal axes of the conventional cell."]}, "run_times": {"relaxation_and_ground_state": ["The learned potential PET-OMat, first guess at the structure, which DFT may not use (60 atoms): 31 s on 4 vCPUs (AMD EPYC).", "r²SCAN+rVV10 single point, 30 runs: from 12 s (60 atoms, 18 k-points, light settings) to 72 s (60 atoms, 64 k-points, spin-polarised) on 16 vCPUs, summing to 15 min.", "r²SCAN+rVV10 relaxation, 2 runs (60 atoms, spin-polarised): 31 s (8 k-points, 7 steps) and 72 s (18 k-points, 9 steps) on 16 vCPUs.", "r²SCAN+rVV10 single point with band energies, 2 runs (60 atoms, 64 k-points, spin-polarised): 2.6 min (bands at 72 k-points) and 3.0 min (bands at 100 k-points) on 16 vCPUs (AMD EPYC).", "Together these used 6.0 vCPU-hours."]}}